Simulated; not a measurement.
{"formula": "Sc2ZrCu3Al3", "space_group": "Amm2", "property": "Bader charges", "method": {"name": "r²SCAN, with Bader's analysis of the density", "program": "our DFT code", "known_error": "In our tests on over 100 crystals, our DFT code's and VASP's mean charges of an element differed by 0.01 e in the median, and by about 0.3 e at most, in perchlorates, where our DFT code's match a calculation with all the electrons."}, "notes": ["Sites are numbered by element in the order of the structure's list, and are given only where an element's atoms differ by 0.05 e or more.", "A Bader charge is not an oxidation state: in a salt it's usually smaller, and in an alloy it also counts how the atoms share the space.", "Our own script averages the atoms' charges, and gives any maximum of the density on a bond between two like atoms of a non-metal or metalloid to those atoms.", "Electrons between the atoms, as in an electride, count as an atom's unless the density has a maximum there."], "values": {"mean_charges_e": {"Sc": 1.55, "Zr": 1.4, "Cu": -2.23, "Al": 0.74}, "charges_of_unlike_sites_e": {"Cu1": -2.71, "Cu2": -1.99}, "mean_basin_volumes_Å3": {"Sc": 11.4, "Zr": 15.6, "Cu": 23.8, "Al": 13.0}}, "structure": {"cell": {"a": 3.816, "b": 11.669, "c": 6.681}, "sites": [["Sc", "4d", 0, 0.2071, 0], ["Zr", "2a", 0, 0, 0.3781], ["Cu", "2a", 0, 0, 0.7956], ["Cu", "4e", 0.5, 0.1675, 0.293], ["Al", "2b", 0.5, 0, 0.0398], ["Al", "4e", 0.5, 0.1209, 0.6696]], "relaxed_in": "r²SCAN", "starting_structure": "a calculated one from the Open Quantum Materials Database"}, "ground_state": {"method": "r²SCAN", "program": "our DFT code", "energy_above_hull_meV_per_atom": 1, "magnetic_order": "none"}, "run_times": {"this_property": ["Our DFT code, r²SCAN single point with Bader charges (9 atoms, 600 k-points): 43 s on 4 vCPUs (AMD EPYC)."]}}